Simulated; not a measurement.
{"formula": "CaSnO3", "space_group": "Pnma", "property": "pair of antisites", "of": {"defect": "Ca and Sn on each other's sites", "charge": 0}, "method": {"name": "r²SCAN supercell, relaxed in a fixed cell", "program": "dft", "known_error": "It wasn't checked against measurement; in seven tests a larger cell changed it by up to 0.34 eV, and may change it by more where the two atoms aren't neighbours or leave their sites."}, "notes": ["Two nearby atoms of unlike elements, from among Ca and Sn, were exchanged in a supercell of 80 atoms that repeats every 11.0 Å, and all atoms were relaxed in the fixed cell.", "Only the neutral defect was calculated, though in a crystal with a gap a charged one may cost less.", "The values leave out spin–orbit coupling.", "The remaining notes are on the crystal's structure and ground state.", "The gap in r²SCAN is typically 20 to 30% too narrow, by our tests."], "values": {"energy_to_exchange_two_nearby_atoms_eV": 2.33}, "structure": {"cell": {"a": 5.684, "b": 7.894, "c": 5.513}, "sites": [["Ca", "4c", 0.0533, 0.25, 0.4859], ["Sn", "4a", 0, 0, 0], ["O", "4c", 0.4615, 0.25, 0.6034], ["O", "8d", 0.2012, 0.5542, 0.6978]], "relaxed_in": "r²SCAN", "starting_structure": "a measured one from the Crystallography Open Database"}, "ground_state": {"method": "r²SCAN", "program": "dft", "energy_above_hull_meV_per_atom": 0, "magnetic_order": "none"}, "notes_on_the_results": {"notes": ["The cheapest pair is Ca–Sn (3.22 Å), whose exchange takes 2.33 eV.", "The mean distance to the atoms that were nearest to each site goes from 2.36 to 2.13 Å with Sn on Ca's site and from 2.06 to 2.24 Å with Ca on Sn's site. The distances that shorten by 0.4 Å or more, to under 3.6 Å, are 1 O–Sn from 2.62 to 2.14 Å, 1 O–Sn from 2.80 to 2.17 Å, 1 O–Sn from 4.06 to 3.60 Å, 1 O–O from 3.74 to 3.20 Å and 1 O–O from 4.24 to 3.47 Å.", "The crystal's gap in r²SCAN is 3.25 eV, and the swap leaves no level deep in it, and no free electrons or holes. Its filled levels lie up to about 0.2 eV above the valence band.", "A learned potential (PET-OMat) gave DFT its first guesses, and found no other low minimum by pushing the atoms around this pair, leaving aside any in which it goes back. Also relaxed: Ca–Sn (3.34 Å), 0.33 eV higher; Ca–Sn (3.47 Å), 0.34 eV higher."]}, "run_times": {"this_property": ["The learned potential PET-OMat, relaxations of a supercell with an antisite pair (80 atoms, 3 defect positions): 52 s on 16 vCPUs (AMD EPYC).", "r²SCAN relaxation in a fixed cell, 5 runs (80 atoms, 8 k-points): from 79 s (4 steps) to 11 min (6 steps) on 16 vCPUs, summing to 21 min.", "r²SCAN single point, 9 runs (80 atoms): from 35 s (16 k-points) to 3.8 min (8 k-points, spin-polarised) on 16 vCPUs, summing to 19 min.", "r²SCAN single point, 2 runs (20 atoms): 4 s (32 k-points) and 6 s (64 k-points) on 4 vCPUs (AMD EPYC).", "Together these used 11 vCPU-hours.", "Its runs, timed or not, include those on the perfect crystal."]}}